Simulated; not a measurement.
{"material": "amorphous Ga₆₈In₃₂ oxide", "nominal_atomic_percent": {"Ga": 27.2, "In": 12.8, "O": 60.0}, "how_its_cells_were_made": "The learned potential PET-MAD-S 1.6 cooled 6 melts of about 100 atoms (starting temperature 3100 to 3400 K) at 68 to 74 K/ps, with its pressure corrected to DFT's, to 45% of their starting temperature, and then to 300 K in a few ps. VASP, in r²SCAN+rVV10 without spin, then relaxed each glass's atoms and volume at 0 K. Springs kept the hot anions from pairing. So fast a quench leaves more disorder than a real glass has, and the composition may really crystallise or unmix.", "cells": 6, "density": {"method": "The volume that VASP's r²SCAN+rVV10 gave after the learned potential's quench.", "known_error": "It was 4% from the measured density (root mean square) in 45 oxide glasses and dense films.", "g_per_cm3": 5.84}, "thermal_conductivity": {"method": "Calculated by the harmonic theory of Allen and Feldman, in r²SCAN+rVV10 without spin, by our plane-wave PAW DFT code. That relaxed each cell's atoms again at its volume, to 0.003 eV/Å, and found its force constants by perturbation theory, at 500 eV and Γ. They were interpolated to 4×4×4 wavevectors, with the long-ranged forces of the Born charges. A mode's diffusivity sums its couplings to the others by the heat flux, and we gave that sum's delta function a Gaussian's standard deviation of 1 to 1.1 meV, which is four spacings of the lower half of the modes. The modes have Bose–Einstein statistics, and the structure is frozen at every temperature. Anharmonicity, the long free paths of sound waves, any electrons' heat and a film's interfaces are left out.", "known_error": "It usually reads low, and it failed its check on films. For about 55 bulk oxide glasses at room temperature, it gave a median 0.8 of the measured value, and 0.65 to 1.1 for eight in ten. About a quarter of those were measured as diffusivities, which we multiplied by our own heat capacities. For 19 oxide and nitride films the median was 0.8 too, but that range was 0.5 to 1.6, and it predicted the changes between one laboratory's films no better than assuming none. In–Zn and In–Ga–Zn oxides read 0.45 to 0.75, and no oxide of Hf or Zr could be checked. Other temperatures are nearly unchecked, and the cold values can be much lower still, as Si₃N₄'s was at 100 K.", "numerical_tests": "In tests on three to fourteen oxide cells each, other k-points, a higher cutoff or HSE06 moved the value at 300 K by under 2%. Twice the atoms moved Al₂O₃'s by 2%, and SiO₂'s by −1 ± 8%. VASP's force constants, with our own sum, agreed within 3% in two cells.", "at_300_k_w_per_m_k": 0.816, "its_standard_error_over_the_cells": 0.01, "by_cell_at_300_k_w_per_m_k": {"1": 0.77, "2": 0.825, "3": 0.817, "4": 0.858, "5": 0.802, "6": 0.823}, "thermal_diffusivity_at_300_k_mm2_per_s": 0.321, "by_temperature_w_per_m_k": {"100 K": 0.459, "150 K": 0.604, "200 K": 0.701, "250 K": 0.769, "300 K": 0.816, "400 K": 0.874, "500 K": 0.906, "600 K": 0.925}}, "minimum_thermal_conductivity": {"method": "Cahill and Pohl's formula, for comparison, with the speeds of sound from Voigt's averages of VASP's r²SCAN+rVV10 elastic constants. For those a learned potential proposed how the ions follow a strain.", "known_error": "For about 75 oxides and nitrides, the value at 300 K was a median 1.0 times the measured one, and 0.7 to 1.6 for eight in ten. Such cells' Young's moduli average about a fifth under the measured ones, so the speeds are probably a tenth low.", "longitudinal_and_transverse_speeds_km_per_s": [5.2, 2.72], "at_300_k_w_per_m_k": 0.98, "at_high_temperature_w_per_m_k": 1.1}, "thermodynamics": {"method": "Our harmonic sums over the same r²SCAN+rVV10 modes of our DFT code, at constant volume.", "known_error": "They weren't checked against measurements. They leave out anharmonicity, expansion, the glass transition and the configurational entropy.", "heat_capacity_j_per_g_k": {"100 K": 0.187, "150 K": 0.276, "200 K": 0.345, "250 K": 0.397, "300 K": 0.436, "400 K": 0.486, "500 K": 0.514, "600 K": 0.531}, "vibrational_entropy_at_300_k_j_per_k_and_mole_of_atoms": 20.2, "zero_point_energy_mev_per_atom": 67.8}, "vibrations": {"method": "Our sums over the same harmonic r²SCAN+rVV10 modes and Allen–Feldman diffusivities of our DFT code, with the cells pooled. A participation ratio is 1 where all atoms share a mode's energy equally.", "known_error": "They weren't checked against measurements. In four cells of various glasses, VASP's wavenumbers agreed within about 5 cm⁻¹ (root mean square). So small a cell describes the lowest band poorly, and overstates a localised mode's participation ratio.", "columns": ["per cent of the modes", "their mean diffusivity in mm²/s", "per cent of the conductivity at 300 K", "their mean participation ratio at Γ", "per cent of the infrared intensity at Γ, by the Born charges of every cell"], "by_wavenumber_per_cm": {"0 to 50": [1.5, 0.901, 5.6, 0.23, 0.2], "50 to 100": [7.7, 0.515, 16.2, 0.28, 1.2], "100 to 150": [10.6, 0.436, 18.5, 0.35, 2.0], "150 to 200": [10.1, 0.395, 15.5, 0.4, 3.9], "200 to 250": [9.1, 0.338, 11.6, 0.41, 5.6], "250 to 300": [8.2, 0.279, 8.2, 0.4, 6.4], "300 to 350": [6.9, 0.212, 4.9, 0.36, 7.5], "350 to 400": [5.3, 0.18, 3.0, 0.27, 6.7], "400 to 450": [4.5, 0.18, 2.4, 0.22, 8.9], "450 to 500": [5.1, 0.203, 2.8, 0.22, 14.1], "500 to 550": [5.8, 0.222, 3.2, 0.24, 13.3], "550 to 600": [5.5, 0.21, 2.6, 0.23, 10.0], "600 to 650": [5.8, 0.197, 2.3, 0.22, 8.3], "650 to 700": [5.4, 0.171, 1.7, 0.18, 5.1], "700 to 750": [4.4, 0.143, 1.0, 0.13, 3.7], "750 to 800": [2.9, 0.073, 0.3, 0.07, 2.3], "800 to 850": [1.2, 0.03, 0.0, 0.03, 0.8]}}, "dielectric_response": {"method": "Perturbation theory in r²SCAN+rVV10 by our DFT code, on a shifted 2×2×2 mesh, with the ions' part from the harmonic modes at Γ. One soft mode can dominate that part in a cell, so these are medians over every cell.", "known_error": "These weren't themselves checked against measurements. In 356 oxide cells both constants were a median 2% above those of a method in VASP, whose static constant erred by about 25% against measured oxides. That one was 1.6 to 1.8 times too high for five of nine films with much La or Zr, and only 0.4 to 0.6 of the four highest measured constants, those of Nb₂O₅, SrTa₂O₆, LaLuO₃ and a bismuth borate.", "electronic_dielectric_constant": 3.9, "static_dielectric_constant": 13.7, "mean_born_charges_e": {"Ga": 2.95, "In": 3.26, "O": -2.04}}, "run_times": ["r²SCAN+rVV10 relaxation, perturbation theory with a field and Allen–Feldman sums in our DFT code, 6 runs (100 atoms): 559 to 847 s each on 16 vCPUs (AMD EPYC)."]}